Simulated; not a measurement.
{"formula": "CaCu2Al9", "space_group": "I4_1/amd", "property": "relaxed structure and formation energy", "method": {"name": "r²SCAN", "program": "dft", "known_error": "On alloys and other crystals with few anions or none in our tests, it missed measured formation enthalpies by 0.05 eV per atom and volumes by 1.5% on average. Its competing phases and elements may have used any of our builds. Put on one zero, their energies agreed within 0.13 meV per atom in nine of ten, but about one magnetic run in fifty ended in another state."}, "notes": ["A learned potential took the relaxation's first steps, and DFT finished it. No distortion of lower symmetry was looked for, except any that an order of spins or orbitals brings, so the crystal may be unstable against one.", "The hull is built from a list of measured and predicted phases of these elements, in the same method. Most of those were relaxed by a learned potential and then loosely by DFT, which in a few left the potential's cell as it was.", "In our tests the cohesive energies of 22 transition metals missed by 0.4 eV per atom on average, and a compound carries its elements' errors in proportion.", "The states at the Fermi level are averaged over about 0.1 eV.", "A label such as Al1 counts that element's sites, in the structure's order.", "The formation energy is relative to fcc Ca, fcc Cu and fcc Al.", "Our list of phases has no other structure of this formula, so none was compared."], "structure": {"origin_choice": 2, "cell": {"a": 10.66, "c": 7.057}, "sites": [["Ca", "4a", 0, 0.75, 0.125], ["Cu", "8d", 0, 0, 0.5], ["Al", "4b", 0, 0.25, 0.375], ["Al", "32i", 0.1231, 0.0498, 0.1841]], "relaxed_in": "r²SCAN", "before_relaxation": {"source": "a calculated one from the Alexandria database", "space_group": "I4_1/amd", "origin_choice": 2, "cell": {"a": 10.711, "c": 7.201}, "sites": [["Ca", "4a", 0, 0.75, 0.125], ["Cu", "8d", 0, 0, 0.5], ["Al", "4b", 0, 0.25, 0.375], ["Al", "32i", 0.1231, 0.0497, 0.1825]]}}, "values": {"formation_energy_eV_per_atom": -0.148, "energy_above_hull_meV_per_atom": 67, "cohesive_energy_eV_per_atom": 3.66, "band_gap_eV": 0.0, "states_at_fermi_level_per_eV_per_atom": 0.39, "unenhanced_sommerfeld_coefficient_mJ_per_K2_per_mol_of_atoms": 0.91, "density_g_per_cm3": 3.4, "volume_Å3_per_atom": 16.71, "magnetic_order": "none", "dimensions_of_bonding": 3, "is_polar": false, "nearest_neighbours_Å": {"Cu–Al": 2.57, "Ca–Al": 3.32}, "neighbours": {"Ca": "18 Al (8 at 3.32, 8 at 3.48 and 2 at 3.53 Å)", "Cu": "10 Al (4 at 2.57, 4 at 2.64 and 2 at 2.81 Å)", "Al1": "4 Cu at 2.81 Å, 8 Al at 2.84 Å and 2 Ca at 3.53 Å", "Al2": "2 Cu at 2.57 and 2.64 Å, 8 Al at 2.62 to 2.93 Å and 2 Ca at 3.32 and 3.48 Å"}, "shortest_distances_of_other_pairs_Å": {"Ca–Cu": 3.76}, "lowest_mixture_of_other_formulas": [{"formula": "CaCu2Al5", "space_group": "Immm", "share_of_atoms": 0.667, "formation_energy_eV_per_atom": -0.323, "structure_is_from": "Alexandria"}, {"formula": "Al", "share_of_atoms": 0.333}], "energy_above_that_mixture_meV_per_atom": 67}, "notes_on_the_results": {"notes": ["No moments survive from a start with parallel spins."]}, "run_times": {"relaxation_and_ground_state": ["The learned potential PET-MAD, first guess at the structure, which DFT may not use (24 atoms): 22 s on 4 vCPUs (AMD EPYC).", "r²SCAN single point, 2 runs (24 atoms): 28 s (96 k-points, light settings) and 52 s (32 k-points, spin-polarised) on 4 vCPUs (Intel Xeon).", "r²SCAN single point, 2 runs (24 atoms): 6 s (96 k-points, spin-polarised, light settings) and 21 s (256 k-points) on 16 vCPUs.", "r²SCAN relaxation, 2 runs (24 atoms, 6 steps): 29 s (96 k-points) and 32 s (256 k-points) on 16 vCPUs (Intel Xeon).", "r²SCAN single point with band energies (24 atoms, 108 k-points, bands at 81 k-points): 37 s on 16 vCPUs (Intel Xeon).", "Together these used 40 vCPU-minutes."]}}